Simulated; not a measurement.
{"series": "Groups on a site of Te, in monolayer WTe₂", "what_changes": "what is put in", "about": "These values are gathered from the members' own records, and the series may have further members that aren't given here. A pair of members is compared in the methods that have both. The methods disagree on it if two put it in opposite orders, each by more than any stated margin, and it's otherwise too close to tell if one is within that margin. Signs are counted likewise. A percentage is null where the mean size is within the margin. Agreement between methods doesn't show that they're right.", "quantities": [{"quantity": "the neutral defect's formation energy, with every element from its own phase, in eV", "methods_and_checks": ["Plane-wave DFT, of single defects or pairs in free-standing monolayers, in cells of 72 to 252 sites at Γ, with no spin–orbit coupling. Each charge's lowest shape and spin was searched for, and charged cells are corrected to a lone defect. HSE06, r²SCAN+rVV10 and rev-vdW-DF2 are relaxed on their own lattices. The screened hybrid, whose exact exchange follows the sheet's screening, is a single point on HSE06's structure. X_Y is X on a site of Y, v a vacancy, ad an adatom and i an interstitial. The levels missed their lab check, by about 15% of the gap against 12 that were measured on substrates, and ordered those no better than chance. HSE06's type of doping was right in 24 of 26 cases. No formation energy was checked against a measurement."], "members": [{"member": "CH_Te", "note": "A carrier spreads over the cell, so this value depends on the cell's size. In r²SCAN+rVV10 it moves by +0.14 eV from Γ to the zone's boundary.", "HSE06": 1.66, "r²SCAN+rVV10": 1.42, "rev-vdW-DF2": 1.35}, {"member": "NH_Te", "HSE06": -0.33, "r²SCAN+rVV10": -0.65, "rev-vdW-DF2": -0.64}, {"member": "OH_Te", "note": "At the charge 0 the same atoms were 0.2 eV lower as another defect, in HSE06, which isn't counted.", "HSE06": -0.97, "r²SCAN+rVV10": -1.43, "rev-vdW-DF2": -1.42}, {"member": "O₂_Te", "HSE06": -2.46, "r²SCAN+rVV10": -3.4, "rev-vdW-DF2": -3.56}], "agreement": {"margin": 0.1, "all methods": {"on_each_member's_sign": {"agree": 4, "disagree": 0}, "on_each_pair's_order": {"agree": 6, "disagree": 0}}, "r²SCAN+rVV10 against HSE06": {"on_each_member's_sign": {"agree": 4, "disagree": 0}, "on_each_pair's_order": {"agree": 6, "disagree": 0}, "mean_difference": -0.49, "mean_absolute_difference_as_percent_of_the_mean_size": 36.2, "mean_absolute_difference_in_changes_between_members_as_percent_of_their_mean_size": 17.2}, "rev-vdW-DF2 against HSE06": {"on_each_member's_sign": {"agree": 4, "disagree": 0}, "on_each_pair's_order": {"agree": 6, "disagree": 0}, "mean_difference": -0.542, "mean_absolute_difference_as_percent_of_the_mean_size": 40.0, "mean_absolute_difference_in_changes_between_members_as_percent_of_their_mean_size": 19.3}}}, {"quantity": "the (0/-1) level, in eV above the middle of each method's own gap", "methods_and_checks": ["Plane-wave DFT, of single defects or pairs in free-standing monolayers, in cells of 72 to 252 sites at Γ, with no spin–orbit coupling. Each charge's lowest shape and spin was searched for, and charged cells are corrected to a lone defect. HSE06, r²SCAN+rVV10 and rev-vdW-DF2 are relaxed on their own lattices. The screened hybrid, whose exact exchange follows the sheet's screening, is a single point on HSE06's structure. X_Y is X on a site of Y, v a vacancy, ad an adatom and i an interstitial. The levels missed their lab check, by about 15% of the gap against 12 that were measured on substrates, and ordered those no better than chance. HSE06's type of doping was right in 24 of 26 cases. No formation energy was checked against a measurement."], "members": [{"member": "CH_Te", "note": "HSE06's gap is 1.53 eV. A carrier spreads over the cell, so this is a shallow, band-like level whose depth is mostly set by the cell's size, above all in the screened hybrid. In r²SCAN+rVV10 it moves by -0.14 eV from Γ to the zone's boundary.", "HSE06": -0.38, "screened hybrid": -0.32, "r²SCAN+rVV10": -0.25, "rev-vdW-DF2": -0.22}, {"member": "NH_Te", "note": "No such level was found in or near the gap."}, {"member": "OH_Te", "note": "HSE06's gap is 1.53 eV. At the charge -1, r²SCAN+rVV10 has another shape or spin than HSE06, and rev-vdW-DF2 starts from that. At the charge 0 the same atoms were 0.2 eV lower as another defect, in HSE06, which isn't counted.", "HSE06": 0.7, "screened hybrid": 0.74, "r²SCAN+rVV10": 0.73, "rev-vdW-DF2": 0.57}, {"member": "O₂_Te", "note": "HSE06's gap is 1.53 eV. In the screened hybrid the perfect sheet's own level for trapped electrons is deeper than this one or within 0.2 eV of it, so in this step the defect holds them little better, if at all.", "HSE06": 0.79, "screened hybrid": 0.84, "r²SCAN+rVV10": 0.79}], "agreement": {"margin": 0.1, "all methods": {"on_each_member's_sign": {"agree": 3, "disagree": 0}, "on_each_pair's_order": {"agree": 2, "disagree": 0, "too_close_to_tell": 1}}, "screened hybrid against HSE06": {"on_each_member's_sign": {"agree": 3, "disagree": 0}, "on_each_pair's_order": {"agree": 2, "disagree": 0, "too_close_to_tell": 1}, "mean_difference": 0.05, "mean_absolute_difference_as_percent_of_the_mean_size": 8.0, "mean_absolute_difference_in_changes_between_members_as_percent_of_their_mean_size": 1.7}, "r²SCAN+rVV10 against HSE06": {"on_each_member's_sign": {"agree": 3, "disagree": 0}, "on_each_pair's_order": {"agree": 2, "disagree": 0, "too_close_to_tell": 1}, "mean_difference": 0.0533, "mean_absolute_difference_as_percent_of_the_mean_size": 8.6, "mean_absolute_difference_in_changes_between_members_as_percent_of_their_mean_size": 11.1}, "rev-vdW-DF2 against HSE06": {"on_each_member's_sign": {"agree": 2, "disagree": 0}, "on_each_pair's_order": {"agree": 1, "disagree": 0}, "mean_difference": 0.015, "mean_absolute_difference_as_percent_of_the_mean_size": 26.9, "mean_absolute_difference_in_changes_between_members_as_percent_of_their_mean_size": 26.9}}}]}